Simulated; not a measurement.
{"formula": "PtBi2Se", "space_group": "R-3m", "property": "relaxed structure and formation energy", "method": {"name": "r²SCAN+rVV10", "program": "dft"}, "notes": ["A learned potential took the relaxation's first steps, and DFT finished it. No distortion of lower symmetry was looked for, except any that an order of spins or orbitals brings, so the crystal may be unstable against one.", "The values with spin–orbit coupling rest on a further run, with no atom moved. All the others leave it out. In our tests on four compounds of Pb, formation energies lay 0.12 eV per atom below measured enthalpies on average without the coupling, and 0.03 below with it.", "The hull is built from a list of measured and predicted phases of these elements, in the same method. Most of those were relaxed by a learned potential and then loosely by DFT, which in a few left the potential's cell as it was.", "In our tests the cohesive energies of 22 transition metals missed by 0.4 eV per atom on average, and a compound carries its elements' errors in proportion.", "Without spin–orbit coupling, which lowers free atoms of Tl, Pb, Bi and Po, the cohesive energy is too high.", "The states at the Fermi level are averaged over about 0.1 eV.", "The formation energy is relative to fcc Pt, rhombohedral Bi and trigonal Se.", "Our list of phases has no other structure of this formula, so none was compared."], "values": {"formation_energy_eV_per_atom": -0.253, "energy_above_hull_meV_per_atom": 98, "cohesive_energy_eV_per_atom": 3.73, "band_gap_eV": 0.0, "states_at_fermi_level_per_eV_per_atom": 0.42, "unenhanced_sommerfeld_coefficient_mJ_per_K2_per_mol_of_atoms": 1.0, "density_g_per_cm3": 11.53, "volume_Å3_per_atom": 24.91, "magnetic_order": "none", "formation_energy_with_spin_orbit_eV_per_atom": -0.158, "band_gap_with_spin_orbit_eV": 0.0, "states_at_fermi_level_with_spin_orbit_per_eV_per_atom": 0.43, "dimensions_of_bonding": 3, "is_polar": false, "nearest_neighbours_Å": {"Pt–Bi": 2.81, "Bi–Se": 3.06}, "neighbours": {"Pt": "6 Bi at 2.81 Å [octahedron]", "Bi": "3 Pt at 2.81 Å and 3 Se at 3.06 Å", "Se": "6 Bi at 3.06 Å [SeBi₆ octahedron, angles 81 to 99°]"}, "shortest_distances_of_other_pairs_Å": {"Pt–Pt": 3.96, "Bi–Bi": 3.96}, "lowest_mixture_of_other_formulas": [{"formula": "PtBi2", "space_group": "Pbca", "share_of_atoms": 0.45, "formation_energy_eV_per_atom": -0.274, "structure_is_from": "the Materials Project"}, {"formula": "BiPtSe", "space_group": "P2_13", "share_of_atoms": 0.3, "formation_energy_eV_per_atom": -0.392, "structure_is_from": "the Materials Project"}, {"formula": "Bi2Se3", "space_group": "R-3m", "share_of_atoms": 0.25, "formation_energy_eV_per_atom": -0.439, "structure_is_from": "the Materials Project"}], "energy_above_that_mixture_meV_per_atom": 98}, "structure": {"cell": {"a": 3.962, "c": 21.986}, "sites": [["Pt", "3a", 0, 0, 0], ["Bi", "6c", 0, 0, 0.2592], ["Se", "3b", 0, 0, 0.5]], "relaxed_in": "r²SCAN+rVV10", "before_relaxation": {"source": "a calculated one from the Alexandria database", "space_group": "R-3m", "cell": {"a": 4.054, "c": 21.855}, "sites": [["Pt", "3a", 0, 0, 0], ["Bi", "6c", 0, 0, 0.2595], ["Se", "3b", 0, 0, 0.5]]}}, "notes_on_the_results": {"notes": ["Through its 3 Se, Bi shares edges with 3 Bi, and corners with 9 Bi (Bi–Se–Bi 81 to 180°). That count leaves out Pt.", "No moments survive from a start with parallel spins."], "on_the_method": {"known_error": "On compounds with a large volume per atom in our tests, it missed measured formation enthalpies by 0.06 eV per atom and volumes by 1.7% on average. Its competing phases and elements may have used any of our builds. Put on one zero, their energies agreed within 0.13 meV per atom in nine of ten, but about one magnetic run in fifty ended in another state."}}, "run_times": {"relaxation_and_ground_state": ["The learned potential PET-MAD, first guess at the structure, which DFT may not use (4 atoms): 15 s on 4 vCPUs (AMD EPYC).", "r²SCAN+rVV10 single point, 3 runs (4 atoms): from 6 s (108 k-points, spin-polarised) to 10 s (392 k-points, spin-polarised, light settings) on 4 vCPUs (AMD EPYC), summing to 22 s.", "r²SCAN+rVV10 relaxation (4 atoms, 400 k-points, 5 steps): 16 s on 4 vCPUs (AMD EPYC).", "r²SCAN+rVV10 relaxation (4 atoms, 2,646 k-points, 6 steps): 15 s on 16 vCPUs (AMD EPYC).", "r²SCAN+rVV10 single point with band energies (4 atoms, 500 k-points, bands at 276 k-points): 16 s on 4 vCPUs (AMD EPYC).", "r²SCAN+rVV10 single point with density of states (4 atoms, 1,728 k-points): 6 s on 16 vCPUs (AMD EPYC).", "r²SCAN+rVV10+SOC single point with density of states (4 atoms, 1,728 k-points): 14 s on 16 vCPUs (AMD EPYC).", "Together these used 14 vCPU-minutes."]}}